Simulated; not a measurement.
{"fragment": "AlH(CH3)", "formula": "AlCH4", "face": "θ-CuAl₂(001)", "about": "Part of a network of reactions for the thermal atomic layer deposition of CuAl2 on itself. The slab was cut from the crystal at rev-vdW-DF2's lattice (a = 6.044, c = 4.870 Å), and is 7.1 Å thick, with its lowest 55% of atoms held and Al outermost. In rev-vdW-DF2 it had the lowest surface energy of 29 endings of 9 low-index faces that aren't polar, each in its smallest cell, at chemical potentials midway between those of the film's equilibria with its two neighbouring solids. In rev-vdW-DF2's tests of this slab with Cl, CO and an adatom, a finer k-mesh than the energies' moved an energy of adsorption by up to 0.07 eV (5.8%), a wider cell (where the site was the same) by 0.02 eV (1.8%), and more held layers by 0.10 eV (8.0%), where the percentages are of those energies' mean size. The film is taken to be this form of the crystal, though it may grow in another, or be amorphous.", "method": "Plane-wave PAW DFT. rev-vdW-DF2 made the structures and vibrations, from starts that learned potentials proposed, and r²SCAN+rVV10, optB88-vdW and RPBE are single points on those structures. optB88-vdW is close kin to rev-vdW-DF2, so their agreement shows little, and RPBE has no dispersion, so it binds large fragments too weakly. A star marks what is adsorbed. Each fragment is alone in its cell on a clean face, where a film that grows is crowded and rough. Energies are electronic, with no zero-point energy unless they say so. The slab is Al64Cu24, with its lowest 48 atoms held, in a cell of 1.46 nm² by 25 Å, with a dipole correction. Its k-mesh is 3×3 for structures and 3×3 for energies, which are extrapolated from a Gaussian smearing of 0.2 eV. Each energy had a search for lower electronic states. rev-vdW-DF2's also tested for a magnet, and the other methods have spin only where it found one. Free molecules and solids were relaxed in rev-vdW-DF2 too, in cells and meshes of their own, and each method has one cutoff for them and the slab. Atoms count as bonded within 1.22 times the sum of their covalent radii plus 0.1 Å, and hollows of different stacking aren't told apart. Wavenumbers are with the slab held still, so by the reduced mass the stretch of a bond to one of its atoms is too low, by up to about half where that atom is much the lighter.", "search": "The learned potential PET-MAD relaxed 40 starts, which were made by docking it at random sites. It then tried 16 changes to the lowest. Another learned potential relaxed 96 more starts. DFT relaxed 5 of the proposed structures.", "known_errors": ["Against 9 binding energies of H, O and small molecules on Ru, Rh and Ir, derived from measurements, the mean absolute error was 0.33 eV (29% of the mean size) in rev-vdW-DF2, 0.49 (43%) in r²SCAN+rVV10, 0.33 (29%) in optB88-vdW and 0.29 (25%) in RPBE. In rev-vdW-DF2, all of them were too strong. RPBE's error is mostly that of NH₃ and two alkanes, which it binds too weakly or not at all. In rev-vdW-DF2, 7 differences between them of over 0.2 eV (0.61 on average) were 25% off, and 100% had the right sign. So rev-vdW-DF2 missed our pass mark (0.2 eV and 25%, with differences under 50% off and 85% right in sign). Trends between faces are barely tested. No measured case had a halogen, a precursor or a large ligand, or was on Mo or a compound.", "In all 26 whole reactions that were checked against tabulated enthalpies (of metal halides, carbonyls and RuO₄), all four methods put the way from the gaseous precursor to the film too far uphill, by a mean 1.6 to 1.9 eV a molecule (47% to 57% of the mean size). Their spread doesn't show this error, and how it's shared among the steps is unknown.", "A random 75 early fragments were searched again, about three times as hard and from another seed. In rev-vdW-DF2 that found a state over 0.1 eV lower (3% of a mean formation energy) in 6 of them, by at most 0.8 eV. The larger ones among them had had about 50 to 65 starts on PET-MAD, where later ones have 112."], "first_starts_that_became_something_else_on_PET-MAD": {"AlH* + CH3*": 1}, "formation_energy_eV": {"reaction": "Al(solid) + CH4(g) → AlH(CH3)*", "rev-vdW-DF2": 0.0, "r²SCAN+rVV10": 0.04, "optB88-vdW": -0.22, "RPBE": 0.23, "range": "0.45 eV, 367% of their mean size (0.26 eV without RPBE)", "signs": "differ"}, "in_rev-vdW-DF2": {"bonded": "Al to 3 Al; H to 1 Al", "bonds_to_the_slab_Å": {"Al1–Al(s)": [2.6, 2.6, 3.0], "H6–Al(s)": [1.73]}, "own_bonds_Å": {"Al1–C2": 1.97, "C2–H3": 1.1, "C2–H4": 1.1, "C2–H5": 1.1, "Al1–H6": 1.76}, "bader_charge_e": 0.12, "bader_charges_e": {"Al1": 1.65, "C2": -0.71, "H3": 0.0, "H4": -0.0, "H5": 0.0, "H6": -0.83}, "work_function_eV": {"clean": 4.06, "with_it": 4.17}, "largest_move_of_a_slab_atom_Å": 0.59, "wavenumbers_cm-1": "71 79 98 158 197 206 495 615 635 637 1041 1164 1399 1399 1437 2938 3012 3017", "poses_and_their_eV_above_it_on_the_structures_mesh": [["Al to 3 Al; H to 1 Al", 0.0], ["Al to 4 Al and 1 Cu; H to 1 Al", 0.08], ["Al to 3 Al; H to 1 Al", 0.11]], "structure_Å": "Al1 0.00 0.00 2.13; C2 -0.22 0.22 4.08; H3 0.72 0.54 4.55; H4 -0.99 0.98 4.29; H5 -0.54 -0.72 4.55; H6 1.24 -1.24 1.88; Al(s) -1.64 -0.90 0.32; Al(s) 0.90 1.64 0.32; Al(s) 1.66 -1.66 0.26"}, "run_times": ["a search for a fragment's poses with the learned potential PET-MAD (94 atoms): 311 s on 16 vCPUs (AMD EPYC).", "relaxations with a learned potential, and not DFT (94 atoms): 11 s on one shared H100.", "rev-vdW-DF2 relaxation of a slab, 6 runs (88 to 94 atoms): 45 to 369 s each on 16 vCPUs (AMD EPYC).", "rev-vdW-DF2 single point on a slab, with a search for lower electronic states, 4 runs (88 to 94 atoms): 29 to 299 s each on 16 vCPUs (AMD EPYC).", "r²SCAN+rVV10 single point on a slab, with a search for lower electronic states, 2 runs (88 to 94 atoms): 112 to 220 s each on 16 vCPUs (AMD EPYC).", "optB88-vdW single point on a slab, with a search for lower electronic states, 2 runs (88 to 94 atoms): 32 to 71 s each on 16 vCPUs (AMD EPYC).", "RPBE single point on a slab, with a search for lower electronic states, 2 runs (88 to 94 atoms): 34 to 46 s each on 16 vCPUs (AMD EPYC).", "rev-vdW-DF2 force constants of an adsorbate by finite differences in the DFT code (94 atoms): 1,014 s on 16 vCPUs (AMD EPYC)."]}